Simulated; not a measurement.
{"formula": "C6H12N4O6", "space_group": "P2_1/c", "property": "relaxed structure and formation energy", "method": {"name": "r²SCAN+rVV10", "program": "dft", "known_error": "On molecular and organic crystals with hydrogen in our tests, none with a Hubbard U, it put 14 formation energies 0.1 eV per atom below their measured enthalpies, and made volumes 5% too small, on average. Its competing phases and elements may have used any of our builds. Put on one zero, their energies agreed within 0.13 meV per atom in nine of ten, but about one magnetic run in fifty ended in another state."}, "notes": ["The hull is built from a list of measured and predicted phases of these elements, in the same method. Most of those were relaxed by a learned potential and then loosely by DFT, which in a few left the potential's cell as it was.", "The formation energy leaves out zero-point energy, which matters with so much hydrogen, and in our tests those of compounds rich in N–H bonds lay 0.06 to 0.19 eV per atom below their measured enthalpies.", "The cohesive energy is relative to free atoms, and not to free molecules.", "An organic compound can lie far above the hull and still keep, since its bonds change only over high barriers.", "The groups are judged by their atoms' distances, and leave out bonds to metals.", "A label such as C1 counts that element's sites, in the structure's order.", "The formation energy is relative to graphite, H₂ molecules, O₂ molecules and N₂ molecules.", "Our list of phases has no other structure of this formula, so none was compared.", "In a crystal of molecules, the gap in r²SCAN+rVV10 was typically 35 to 45% narrower than by G₀W₀ in our tests."], "values": {"formation_energy_eV_per_atom": -0.638, "energy_above_hull_meV_per_atom": 96, "cohesive_energy_eV_per_atom": 4.59, "band_gap_eV": 2.82, "gap_is_direct": true, "least_direct_gap_eV": 2.82, "density_g_per_cm3": 1.53, "volume_Å3_per_atom": 9.13, "magnetic_order": "none", "covalent_groups_of_non_metals_per_formula_unit": {"C4H4O4": 1, "CH4N2O": 2}, "dimensions_of_bonding": 0, "is_polar": false, "nearest_neighbours_Å": {"H–N": 1.01, "H–O": 1.05, "C–H": 1.08, "C–O": 1.23}, "neighbours": {"C1": "1 H at 1.08 Å and 2 C at 1.33 and 1.48 Å (C–C–C 121°)", "C2": "1 O at 1.27 Å and 2 N at 1.34 Å", "C3": "2 O at 1.23 and 1.31 Å (124° apart) and 1 C at 1.48 Å", "H1, H2 and H6": "1 N at 1.01 to 1.02 Å, facing 1 O at 1.86 to 1.96 Å (N–H···O 151 to 173°)", "H3": "1 C at 1.08 Å", "H4": "1 N at 1.01 Å, facing 1 O at 2.29 Å (N–H···O 136°)", "H5": "1 O at 1.05 Å, facing 1 O at 1.44 Å (O–H···O 169°)", "O1 and O2": "1 C at 1.23 to 1.27 Å", "O3": "1 H at 1.05 Å and 1 C at 1.31 Å", "N1 and N2": "2 H at 1.01 to 1.02 Å (120 to 122° apart) and 1 C at 1.34 Å"}, "lowest_mixture_of_other_formulas": [{"formula": "NH4HCO3", "space_group": "Pccn", "share_of_atoms": 0.536, "formation_energy_eV_per_atom": -0.965, "structure_is_from": "the Materials Project"}, {"formula": "NH4CH2O2N", "space_group": "Ibam", "share_of_atoms": 0.295, "formation_energy_eV_per_atom": -0.731, "structure_is_from": "the Materials Project"}, {"formula": "C", "share_of_atoms": 0.134}, {"formula": "N2", "space_group": "P4_2/mnm", "share_of_atoms": 0.036, "formation_energy_eV_per_atom": -0.047, "structure_is_from": "the Materials Project"}], "energy_above_that_mixture_meV_per_atom": 96}, "measured": ["Measured at 200 K: a = 5.671 Å, b = 7.888 Å, c = 12.348 Å and β = 96.72° (Jones et al., CrystEngComm, 2014; COD 7214478). The relaxed volume is 6.8% smaller. In the measured cell, the relaxed fractional coordinates put every atom but H within 0.24 Å of its measured place, and every H within 0.32 Å. A measured place of H is often rough, above all where it was found with X-rays, which hardly see H and put it too near the atom that it is bonded to.", "Measured: volume 10.02 Å³/atom (300 K, diffraction).", "Measured: volume 9.67 Å³/atom (100 K, diffraction).", "Measured: volume 9.80 Å³/atom (200 K, diffraction)."], "structure": {"cell": {"a": 5.857, "b": 7.202, "c": 12.239, "beta": 97.91}, "sites": [["C", "4e", 0.0998, 0.028, 0.0279], ["C", "4e", 0.2624, 0.5474, 0.1296], ["C", "4e", 0.2643, 0.1401, 0.9746], ["H", "4e", 0.0513, 0.5711, 0.9085], ["H", "4e", 0.0784, 0.0991, 0.7304], ["H", "4e", 0.1471, -0.0078, 0.1141], ["H", "4e", 0.416, 0.5639, 0.2906], ["H", "4e", 0.4469, 0.7194, -0.0026], ["H", "4e", 0.4379, 0.1706, 0.3077], ["O", "4e", 0.2328, 0.1773, 0.8755], ["O", "4e", 0.2713, 0.6012, 0.0318], ["O", "4e", 0.4451, 0.1935, 0.0421], ["N", "4e", 0.0829, 0.0528, 0.6528], ["N", "4e", 0.4335, 0.587, 0.211]], "relaxed_in": "r²SCAN+rVV10", "before_relaxation": {"source": "a measured one from the Crystallography Open Database", "space_group": "P2_1/c", "cell": {"a": 5.671, "b": 7.888, "c": 12.348, "beta": 96.72}, "sites": [["C", "4e", 0.0936, 0.0351, 0.0266], ["C", "4e", 0.2483, 0.5681, 0.132], ["C", "4e", 0.2646, 0.137, 0.9718], ["H", "4e", 0.037, 0.558, 0.9017], ["H", "4e", 0.072, 0.072, 0.7197], ["H", "4e", 0.125, 0.025, 0.1028], ["H", "4e", 0.404, 0.58, 0.2787], ["H", "4e", 0.447, 0.73, 0.0014], ["H", "4e", 0.471, 0.181, 0.3032], ["O", "4e", 0.2439, 0.1582, 0.8734], ["O", "4e", 0.2584, 0.62, 0.036], ["O", "4e", 0.4387, 0.1985, 0.0389], ["N", "4e", 0.0718, 0.032, 0.6542], ["N", "4e", 0.4128, 0.6128, 0.2127]]}}, "notes_on_the_results": {"notes": ["DFT reaches this structure both by itself and after a learned potential has taken the relaxation's first steps. No distortion of lower symmetry was looked for, except any that an order of spins or orbitals brings, so the crystal may be unstable against one.", "Its volume ends 7% smaller and its cell's b ends 9% shorter than in the measured structure from which it began. The calculation leaves out thermal and zero-point expansion.", "The strongest bonds, judged by their lengths, form separate C₄H₄O₄ and CH₄ON₂ groups, and the shortest contact between those is H–O at 1.44 Å. Between atoms other than H it is O–O at 2.49 Å.", "The relaxed crystal is itself among the listed phases, and the Materials Project or the COD lists a sample in its space group.", "No moments survive from a start with parallel spins.", "The band gap is direct, at the zone-boundary point k = (0.5, 0, 0). Here k is in the reciprocal axes of the conventional cell."]}, "run_times": {"relaxation_and_ground_state": ["The learned potential PET-MAD, first guess at the structure, which DFT may not use (56 atoms): 27 s on 4 vCPUs (AMD EPYC).", "r²SCAN+rVV10 single point, 2 runs (56 atoms, 16 k-points, spin-polarised): 9 s each on 16 vCPUs (Intel Xeon).", "r²SCAN+rVV10 relaxation, 5 runs (56 atoms): from 9 s (24 k-points, 2 steps) to 29 s (16 k-points, 15 steps) on 16 vCPUs, summing to 1.8 min.", "r²SCAN+rVV10 single point with band energies, 2 runs (56 atoms, 24 k-points): 18 s (bands at 19 k-points) and 19 s (bands at 75 k-points) on 16 vCPUs (Intel Xeon).", "Together these used 44 vCPU-minutes."]}}